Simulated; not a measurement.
{"formula": "MnPdGe", "space_group": "P-62m", "property": "Raman spectrum", "method": {"name": "harmonic modes at Γ, from force constants by displacements in r²SCAN", "program": "The DFT code, with our own scripts for the modes and their symmetries", "known_error": "In our tests on 8 metals, half of 23 measured Raman lines were met within 2.1%, but three were 13 to 15% off."}, "notes": ["Only a few kinds of bond are examined in naming a mode's motion, so it may also stretch others.", "The lines' areas aren't calculated.", "Scattering by magnons is left out.", "The k-points can move a metal's low modes far: in our tests a denser mesh raised one by half in one metal, and made a large imaginary one real in another.", "The remaining notes are on the crystal's structure and ground state.", "r²SCAN can give a metal moments that are too large, or that the real one lacks, and can choose the wrong order.", "r²SCAN's large moments on Mn made several metals' volumes over 5% too large in our tests."], "caution": "Some of these results are doubtful; see the notes after them.", "values": {"lines_allowed_by_symmetry": 10, "strongest_line_cm-1": null, "strongest_line_percent_of_area": null, "strongest_line_efficiency_1e-9_per_cm_per_sr": null, "total_efficiency_1e-9_per_cm_per_sr": null, "lines": [{"frequency_cm-1": 66, "symmetry": "E′", "kinetic_energy_and_motion": "Pd 64%, Ge 35%"}, {"frequency_cm-1": 95, "symmetry": "E″", "kinetic_energy_and_motion": "Pd 99%"}, {"frequency_cm-1": 114, "symmetry": "E′", "kinetic_energy_and_motion": "Mn 80%, Ge 16%"}, {"frequency_cm-1": 129, "symmetry": "A1′", "kinetic_energy_and_motion": "Mn 69%, Pd 31%"}, {"frequency_cm-1": 150, "symmetry": "E′", "kinetic_energy_and_motion": "Mn 62%, Pd 27%"}, {"frequency_cm-1": 151, "symmetry": "E″", "kinetic_energy_and_motion": "Mn 99%"}, {"frequency_cm-1": 190, "symmetry": "A1′", "kinetic_energy_and_motion": "Pd 69%, Mn 31%"}, {"frequency_cm-1": 204, "symmetry": "E′", "kinetic_energy_and_motion": "Ge 68%, Mn 23%; stretches Pd–Ge"}, {"frequency_cm-1": 230, "symmetry": "E′", "kinetic_energy_and_motion": "Ge 71%, Pd 24%; stretches Pd–Ge"}, {"frequency_cm-1": 234, "symmetry": "E′", "kinetic_energy_and_motion": "Ge 69%, Pd 25%; stretches Pd–Ge"}], "optical_modes_by_where_symmetry_allows_them": {"Raman": "2A1′ + 2E″", "infrared": "3A2″", "Raman and infrared": "6E′", "neither Raman nor infrared": "A1″ + 2A2′"}}, "structure": {"cell": {"a": 6.617, "c": 3.653}, "sites": [["Mn", "3f", 0.4112, 0, 0], ["Pd", "3g", 0.7396, 0, 0.5], ["Ge", "1a", 0, 0, 0], ["Ge", "2d", "1/3", "2/3", 0.5]], "relaxed_in": "r²SCAN", "starting_structure": "a measured one from the Crystallography Open Database"}, "ground_state": {"method": "r²SCAN", "program": "dft", "energy_above_hull_meV_per_atom": 0, "magnetic_order": "ferromagnetic"}, "notes_on_the_results": {"notes": ["In r²SCAN the crystal has no gap, so any laser would be in resonance.", "A separate calculation of its harmonic spectrum, by frozen waves, found no imaginary mode at its own wavevectors."]}, "run_times": {"this_property": ["r²SCAN finite-difference Γ-point phonons with their ground state (9 atoms, 896 k-points, spin-polarised): 11 min on 16 vCPUs (AMD EPYC)."]}}